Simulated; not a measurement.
{"formula": "TaON", "space_group": "C2/m", "property": "surface energy and band edges", "of": {"face": "(0 1 0)", "termination": "TaON, with TaON at 1.93 Å beneath it as cut"}, "method": {"name": "r²SCAN on a slab, with HSE06 for the band edges that are marked so", "program": "dft", "known_error": "In our tests on ten faces, ionisation energies were on average 0.4 eV off in HSE06 and 0.8 in r²SCAN, and up to 1.1 and 1.7 too low (MgO), and seven faces' affinities 0.3 and 0.4 eV off on average, and up to 0.9 and 1.2; the surface energy is untested."}, "notes": ["The band edges are the crystal's own, and leave out the face's states in the gap.", "The cut breaks 4.8 Ta–N (2.04 Å) and 4.8 Ta–O (1.97 Å) bonds per nm², for the two new faces together.", "The slab is bare and stoichiometric. A learned potential (PET-OMat) chose its cut and starting positions, from which r²SCAN relaxed it, with its middle held. A reconstruction may have been missed.", "The values leave out spin–orbit coupling.", "The remaining notes are on the crystal's structure and ground state.", "A real form can lie above another if it is made at high pressure or temperature. DFT can also misrank two forms, as r²SCAN puts rutile above anatase, and hcp Co above bcc.", "The gap in r²SCAN is typically 20 to 30% too narrow, by our tests."], "caution": "Some of these results are doubtful; see the notes after them.", "structure": {"cell": {"a": 13.063, "b": 3.857, "c": 6.722, "beta": 107.68}, "sites": [["Ta", "4i", 0.1023, 0, 0.2078], ["Ta", "4i", 0.1885, 0, 0.8049], ["O", "4i", 0.1403, 0, 0.5065], ["O", "4i", 0.3649, 0, 0.7892], ["N", "4i", 0.0543, 0, 0.863], ["N", "4i", 0.2586, 0, 0.1476]], "relaxed_in": "r²SCAN", "starting_structure": "a measured one from the Crystallography Open Database", "slab": {"atoms": 108, "thickness_A": 17.4, "surface_cell": {"a": 6.72, "b": 12.75, "gamma": 77.5}}}, "values": {"surface_energy_J_per_m2": 1.19, "ionisation_energy_eV": 6.67, "electron_affinity_eV": 4.03, "ionisation_energy_hse06_eV": 7.21, "electron_affinity_hse06_eV": 3.81, "gap_at_face_eV": 1.99, "filled_surface_states_above_valence_top_eV": 0.65, "tensile_surface_stress_averaged_over_directions_N_per_m": 3.0, "outer_atoms_move_out_from_slab_middle_A": {"Ta": -0.1, "O": {"least": -0.02, "greatest": 0.35}, "N": {"least": -0.01, "greatest": 0.18}}}, "ground_state": {"method": "r²SCAN", "program": "dft", "energy_above_hull_meV_per_atom": 42, "magnetic_order": "none"}, "notes_on_the_results": {"notes": ["The surface stress isn't converged with thickness: a thinner slab gives 2.5 N/m.", "The remaining notes are on the crystal's structure and ground state.", "The crystal lies 42 meV per atom above another structure of this formula, a measured one (COD 1525454) in space group P2_1/c."]}, "run_times": {"this_property": ["The learned potential PET-OMat, first guess at the structure, which DFT may not use (12 atoms): 12 s on 4 vCPUs (Intel Xeon).", "The learned potential PET-OMat, screening and relaxations of candidate slabs, 3 runs (at most 128 atoms): from 72 s (1 face) to 11 min (15 faces) on 16 vCPUs (AMD EPYC), summing to 13 min.", "r²SCAN relaxation in a fixed cell, 6 runs (cell with vacuum): from 10 s (24 atoms, 15 k-points, 6 steps) to 61 s (72 atoms, 6 k-points, 7 steps) on 16 vCPUs, summing to 3.0 min.", "r²SCAN single point, 5 runs (cell with vacuum): from 10 s (36 atoms, 18 k-points) to 31 s (108 atoms, 6 k-points) on 16 vCPUs (AMD EPYC), summing to 94 s.", "r²SCAN single point, 7 runs: from 10 s (12 atoms, 63 k-points) to 43 s (72 atoms, 2 k-points, cell with vacuum) on 4 vCPUs (AMD EPYC), summing to 2.1 min.", "r²SCAN single point with band energies, 3 runs (cell with vacuum): from 15 s (36 atoms, 18 k-points, bands at 26 k-points) to 89 s (108 atoms, 6 k-points, bands at 17 k-points) on 16 vCPUs (AMD EPYC), summing to 2.4 min.", "r²SCAN single point with band energies, 2 runs (12 atoms, bands at 1 k-point): 7 s (72 k-points) and 7 s (48 k-points) on 4 vCPUs (AMD EPYC).", "HSE06 single point with band energies (12 atoms, 72 k-points, bands at 7 k-points): 20 s on 16 vCPUs (AMD EPYC).", "HSE06 single point, 3 runs (cell with vacuum): from 1.8 min (24 atoms, 8 k-points) to 9.0 min (72 atoms, 2 k-points) on 16 vCPUs (AMD EPYC), summing to 15 min.", "Together these used 9.7 vCPU-hours.", "These runs were for 3 cuts of its faces together."]}}